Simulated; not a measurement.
{"formula": "ZnSb2O(PO4)2", "space_group": "P2_12_12_1", "property": "band gap", "method": {"name": "HSE06, without phonons or spin–orbit coupling, but for the values that name the coupling", "program": "dft", "known_error": "In our tests on crystals other than halides to which it gave 4 to 6 eV, HSE06 missed 14 measured band gaps by 0.4 eV on average, nearly always too narrow, and 28 edges of absorption by as much, either way."}, "notes": ["HSE06's band edges were sought on its k-mesh, at points where the ground state's bands lie at or near their edges, and where its own levels pointed to a narrower gap. So a place that symmetry doesn't fix is usually taken from those bands, and is only rough.", "The change that spin–orbit coupling makes to the gap is from HSE06 made self-consistent with it.", "Coordinates of k are in the reciprocal axes of the conventional cell."], "caution": "The crystal's structure or ground state is in some doubt; see the notes after the results.", "structure": {"cell": {"a": 6.509, "b": 6.843, "c": 18.479}, "sites": [["Zn", "4a", 0.0952, 0.0378, 0.0228], ["Sb", "4a", 0.0327, 0.6833, 0.1482], ["Sb", "4a", -0.0768, 0.455, 0.8318], ["P", "4a", 0.1161, 0.49, -0.0034], ["P", "4a", 0.0262, 0.9312, 0.8417], ["O", "4a", 0.0757, 0.7093, 0.8331], ["O", "4a", 0.1138, 0.3189, 0.0486], ["O", "4a", 0.1088, 0.6845, 0.0437], ["O", "4a", 0.0898, 0.0037, 0.9152], ["O", "4a", -0.1429, 0.4483, 0.3485], ["O", "4a", 0.2075, 0.4579, 0.6753], ["O", "4a", 0.0851, -0.0059, 0.5492], ["O", "4a", 0.3591, -0.0376, 0.2808], ["O", "4a", 0.3023, 0.5034, 0.9475]], "relaxed_in": "r²SCAN", "starting_structure": "a calculated one from the Materials Project"}, "values": {"band_gap_eV": 5.09, "gap_type": "direct", "valence_top_at": "near k = (0.44, 0.39, 0)", "conduction_bottom_at": "near k = (0.44, 0.39, 0)", "least_direct_gap_eV": 5.09, "band_gap_with_spin_orbit_eV": 5.04, "least_direct_gap_with_spin_orbit_eV": 5.04}, "ground_state": {"method": "r²SCAN", "program": "dft", "energy_above_hull_meV_per_atom": 43, "band_gap_eV": 4.24, "band_gap_with_spin_orbit_eV": 4.18, "magnetic_order": "none"}, "notes_on_the_results": {"notes": ["The remaining notes are on the crystal's structure and ground state.", "The crystal's relaxation moved far from the starting structure."]}, "run_times": {"this_property": ["HSE06 single point with band energies, 2 runs (56 atoms, 9 k-points): 97 s (bands at 3 k-points) and 2.4 min (bands at 10 k-points) on 32 vCPUs (Intel Xeon).", "HSE06+SOC single point with band energies (56 atoms, 9 k-points, bands at 3 k-points): 14 min on 32 vCPUs (Intel Xeon).", "Together these used 9.5 vCPU-hours."]}}